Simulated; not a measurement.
{"formula": "RbI", "space_group": "Fm-3m", "property": "the band gap in LAK, TASK, mTASK or HLE17, semilocal stand-ins for a hybrid", "method": {"name": "a meta-GGA made for gaps, starting from the crystal as relaxed in r²SCAN+rVV10", "program": "VASP 6.6.1", "settings": {"functional": "HLE17"}, "run_in": "HLE17", "in_general": "Each meta-GGA is self-consistent on the ground state's structure and magnetic order, without spin–orbit coupling. In our tests against measured gaps, mean errors for s–p semiconductors and wide-gap insulators were: TASK +0.1 and −0.5 eV, mTASK +0.4 and +0.5, LAK −0.2 and −2.4, HLE17 −0.3 and −1.7, and r²SCAN −0.6 and −2.5. All were low for oxides with empty d shells, and TASK averaged −0.7 in oxides and fluorides. VASP gives the levels, and our own scripts find the band edges. Any check in GPAW calls Libxc through a wrapper of our own for LAK and HLE17, and makes some of its PAW files afresh.", "caveats": ["HLE17's authors scaled its exchange and correlation empirically, partly to match semiconductors' measured band gaps, and this crystal may have been among those used."]}, "structure": {"cell": {"a": 7.303}, "sites": [["Rb", "4a", 0, 0, 0], ["I", "4b", 0.5, 0.5, 0.5]], "relaxed_in": "r²SCAN+rVV10", "starting_structure": "a measured one from the Crystallography Open Database"}, "values": {"band_gap_in_HLE17_in_eV": 5.39, "excess_of_the_least_direct_gap_over_the_band_gap_in_HLE17_in_eV": 0}, "notes_on_the_results": {"notes": ["Band gap in HLE17, by VASP, on the structure that r²SCAN+rVV10 gave: 5.39 eV, direct, at Γ.", "Band gap in r²SCAN+rVV10 itself, by our DFT code in the ground state: 4.43 eV, direct, at Γ."]}, "run_times": {"this_calculation": ["VASP, HLE17 ground state and band-edge search (2 atoms, 5×5×5 k-mesh): 51 s on 16 vCPUs (AMD EPYC)."]}}